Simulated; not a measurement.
{"formula": "Sr2CoScAsO3", "space_group": "P4/nmm", "property": "phonon-limited electrical resistivity", "method": {"name": "An attempt at harmonic phonons and their coupling to each spin's electrons by linear response in PBEsol, without spin–orbit coupling", "program": "dft", "known_error": "It leaves out magnons and disorder of the spins, and in our tests it gave 0.24 to 0.79 times the measured resistivities of seven magnets that are ordered at 300 K, and Fe's current a polarisation of 21%, against 77% measured in a film (arXiv:2412.20531)."}, "notes": ["It's in PBEsol since we don't run r²SCAN's linear response on magnets.", "The remaining notes are on the crystal's structure and ground state.", "Without a U, r²SCAN can turn an insulating oxide or halide with moments into a metal.", "r²SCAN can give a metal moments that are too large, or that the real one lacks, and can choose the wrong order."], "caution": "The crystal's structure or ground state is in some doubt; see the notes after the results.", "values": {"resistivity_300K_microohm_cm": null}, "structure": {"origin_choice": 2, "cell": {"a": 4.047, "c": 15.478}, "sites": [["Sr", "2c", 0.25, 0.25, 0.1821], ["Sr", "2c", 0.25, 0.25, 0.4124], ["Co", "2a", 0.75, 0.25, 0], ["Sc", "2c", 0.25, 0.25, 0.6957], ["As", "2c", 0.25, 0.25, 0.9258], ["O", "2c", 0.25, 0.25, 0.5679], ["O", "4f", 0.75, 0.25, 0.2827]], "relaxed_in": "r²SCAN", "starting_structure": "a calculated one from the Open Quantum Materials Database"}, "ground_state": {"method": "r²SCAN", "program": "dft", "energy_above_hull_meV_per_atom": 0, "magnetic_order": "ferromagnetic", "kind_of_order_is_decided_in_this_method": false}, "notes_on_the_results": {"notes": ["No value is given. In PBEsol it has an imaginary harmonic phonon, of 4.6i meV at q = (0.33, 0.33, 0) in the reciprocal axes of the cell that is given. In this magnetic order the crystal may distort, or be held by its atoms' own motion, or the functional may be wrong. A mode this small can also come from too few k-points. In that phonon, O has 91% of the atoms' mean square displacement. That displacement is 87% in the plane of a and b and 13% along c. Of the mean square motion between O and its nearest neighbours (Sc), nearly all is across the bonds. The run stops at the first phonon past about 2.5i meV, so any that it hadn't reached may be more strongly imaginary. For the linear response, the crystal was first relaxed again in PBEsol, where its volume is 2.4% smaller. The moments within its atoms' spheres are 19% below the ground state's, and its net moment is 0.51 μB per formula unit, against the ground state's 0.58.", "The remaining notes are on the crystal's structure and ground state.", "The magnetic order is undecided, since the lowest states are too close to rank with confidence."]}, "run_times": {"this_property": ["PBEsol single point (16 atoms, 32 k-points, spin-polarised): 12 s on 4 vCPUs (AMD EPYC).", "PBEsol single point (16 atoms, 392 k-points, spin-polarised): 17 s on 16 vCPUs (AMD EPYC).", "PBEsol relaxation (16 atoms, 243 k-points, spin-polarised, 6 steps): 18 s on 16 vCPUs (AMD EPYC).", "PBEsol DFPT electron–phonon coupling with its ground state and Boltzmann resistivity, stopped early after an imaginary phonon (16 atoms, 243 k-points, 9-point q-mesh, spin-polarised): 25 min on 60 vCPUs (Intel Xeon).", "Together these used 25 vCPU-hours."]}}